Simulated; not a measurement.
{"formula": "Mo2CoNi", "space_group": "Pmmm", "property": "optical response and colour of a metal", "method": {"name": "r²SCAN", "program": "dft", "known_error": "In our tests on 21 metals, its reflectance near 633 nm missed the measured one by 4 percentage points in the median, but by 19 to 28 in copper, TiN and AuAl₂, and in an earlier test by 38 in VN."}, "notes": ["The spectrum is that of independent particles, without local fields or spin–orbit coupling. The free electrons' damping isn't calculated, but taken as 0.1 eV. The transitions between bands are smeared by 0.1 eV, and their lifetimes, which would smooth peaks and dips, are left out.", "A reflectance is a flat surface's at normal incidence, and the colour is that of its mirror reflection in daylight. They and ε are means over polarisations. The film is free-standing and has that mean ε, and the sunlight is AM1.5G. The sphere is far smaller than the wavelength, and a value for a range is a mean over photon energy. The dip is the lowest clear local minimum from 390 to 750 nm, and its place is only rough.", "These are the figures of the magnetic order that is given, and can change much with that order. The plasma energy and colour can be far off if the moments are false.", "The lowest plasmon is taken as the first energy at which ε₁ rises through zero with an ε₂ under 2, or under 5 if that zero is sharp. The strongest peak of energy loss can lie far higher. Over 8 eV ε₁ often grazes zero, so the plasmon can be many eV wide, and another zero could have counted. Its energy hasn't been tested against measurement.", "The remaining notes are on the crystal's structure and ground state.", "r²SCAN puts the magnetic metals Cr, Fe and Co too low in energy beside many of their compounds, so one that has been made can seem unstable, most of all where that element is among its competing phases.", "r²SCAN can give a metal moments that are too large, or that the real one lacks, and can choose the wrong order."], "structure": {"cell": {"a": 2.646, "b": 3.691, "c": 5.316}, "sites": [["Mo", "2q", 0, 0, 0.2469], ["Co", "1f", 0.5, 0.5, 0], ["Ni", "1h", 0.5, 0.5, 0.5]], "relaxed_in": "r²SCAN", "starting_structure": "a calculated one from the Alexandria database"}, "values": {"unscreened_plasma_energy_of_free_electrons_eV": 5.29, "least_unscreened_plasma_energy_over_polarisations_eV": 4.52, "polarisation_of_plasmon_and_onset": "along a", "lowest_plasmon_eV": 16.73, "interband_onset_eV": null, "reflectance_percent": {"450 nm": 61, "550 nm": 61, "633 nm": 62, "650 nm": 63}, "permittivity_at_633_nm": {"ε1": -2.6, "ε2": 31}, "dip_in_reflectance": {"wavelength_nm": 490, "reflectance_percent": 61}, "interband_ε2": {"0.5 eV": 103, "0.75 eV": 64, "1 eV": 53, "1.25 eV": 51, "1.5 eV": 43, "2 eV": 31, "3 eV": 29, "5 eV": 10}, "plasmonic_quality_−ε1/ε2_at_633_nm": 0.09, "colour_CIELAB": {"L*": 83, "a*": 1, "b*": 0, "C*": 1}, "sunlight_absorbed_by_an_opaque_piece_percent": 33, "daylight_through_a_10_nm_film_percent": 13, "width_of_hyperbolic_range_eV": 0.0, "absorption_of_a_small_sphere_in_water_um2_per_um3": {"400 to 700 nm": 8.6, "700 to 1350 nm": 3.1}, "mean_interband_ε2_from_800_to_2500_nm": 59}, "ground_state": {"method": "r²SCAN", "program": "dft", "energy_above_hull_meV_per_atom": 99, "magnetic_order": "antiferromagnetic"}, "notes_on_the_results": {"notes": ["The free electrons' plasma energy is 5.29 eV (5.8 along a, 4.5 along b and 5.5 along c). The plasmon is given for light polarised along a, where the crystal conducts best. That polarisation's ε₁ first rises through zero at 10.24 eV, but with an ε₂ of 2.3 that is too damped to count as a plasmon. With such a loss a zero counts only if its width is under a fifth of its energy, and this one's width is 3.42 eV. The lowest zero that is sharp, or has little loss, is the plasmon at 16.73 eV.", "For light polarised along a, the ε₂ of the transitions between bands is already over 1 at 0.3 eV, the lowest energy that is looked at, so no onset is given. A clear window, in which it stays under 1 just above the plasmon, is looked for only where the plasmon lies under 5 eV.", "At 633 nm, by axis, ε is −5.7 + 32i along a, 2.7 + 31i along b and −5.0 + 31i along c. Depending on the polarisation, it reflects 64% along a, 59% along b and 63% along c, a contrast of 5 points.", "The absorption of a small sphere of it in water has no strong, clear peak between 0.5 and 5 eV, but rises to 42 μm² per μm³ by 5 eV. The sphere's plasmon needs ε₁ near −3.5 and a small ε₂.", "From 1.22 eV to 2.98 eV, ε₁ is negative for one polarisation and positive for another. But to count as hyperbolic it has to be larger in size than ε₂ in both, and no such range is 0.05 eV wide. Within that stretch it comes nearest at 1.76 eV, where ε is −12 + 36i along a, 4.0 + 32i along b and −12 + 34i along c."]}, "run_times": {"this_property": ["r²SCAN single point with independent-particle optics (8 atoms, 1,008 k-points, 74 empty bands, k·p interpolation between the k-points, spin-polarised): 60 min on 16 vCPUs (Intel Xeon)."]}}